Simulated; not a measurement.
{"formula": "YNi2Zn", "space_group": "Pmma", "property": "relaxed structure and formation energy", "method": {"name": "r²SCAN", "program": "dft", "known_error": "On alloys and other crystals with few anions or none in our tests, it missed measured formation enthalpies by 0.05 eV per atom and volumes by 1.5% on average. Its competing phases and elements may have used any of our builds. Put on one zero, their energies agreed within 0.13 meV per atom in nine of ten, but about one magnetic run in fifty ended in another state."}, "notes": ["A learned potential took the relaxation's first steps, and DFT finished it. No distortion of lower symmetry was looked for, except any that an order of spins or orbitals brings, so the crystal may be unstable against one.", "The hull is built from a list of measured and predicted phases of these elements, in the same method. Most of those were relaxed by a learned potential and then loosely by DFT, which in a few left the potential's cell as it was.", "In our tests the cohesive energies of 22 transition metals missed by 0.4 eV per atom on average, and a compound carries its elements' errors in proportion.", "The states at the Fermi level are averaged over about 0.1 eV.", "A label such as Ni1 counts that element's sites, in the structure's order.", "The formation energy is relative to hcp Y (ferromagnetic in r²SCAN, unlike the real metal; the moments lower that metal by about 40 meV per Y atom), ferromagnetic fcc Ni and hcp Zn."], "values": {"formation_energy_eV_per_atom": -0.403, "energy_above_hull_meV_per_atom": 14, "cohesive_energy_eV_per_atom": 4.13, "band_gap_eV": 0.0, "states_at_fermi_level_per_eV_per_atom": 0.71, "unenhanced_sommerfeld_coefficient_mJ_per_K2_per_mol_of_atoms": 1.66, "density_g_per_cm3": 7.09, "volume_Å3_per_atom": 15.9, "magnetic_order": "none", "dimensions_of_bonding": 3, "is_polar": false, "nearest_neighbours_Å": {"Ni–Ni": 2.44, "Ni–Zn": 2.45, "Y–Ni": 2.7}, "neighbours": {"Y": "7 Ni (1 at 2.70, 2 at 2.73 and 4 at 3.03 Å), 6 Zn (2 at 3.12 and 4 at 3.16 Å) and 2 Y at 3.64 Å", "Ni1": "6 Ni (4 at 2.44 and 2 at 2.46 Å), 2 Zn at 2.54 Å and 4 Y at 3.03 Å [distorted icosahedron]", "Ni2": "6 Ni (4 at 2.44 and 2 at 2.88 Å), 2 Zn at 2.45 Å and 3 Y (1 at 2.70 and 2 at 2.73 Å)", "Zn": "4 Ni (2 at 2.45 and 2 at 2.54 Å) and 6 Y (2 at 3.12 and 4 at 3.16 Å)"}, "shortest_distances_of_other_pairs_Å": {"Zn–Zn": 3.26}, "lowest_mixture_of_other_formulas": [{"formula": "Y3Ni6Zn2", "space_group": "Im-3m", "share_of_atoms": 0.786, "formation_energy_eV_per_atom": -0.42, "structure_is_from": "Alexandria"}, {"formula": "YNi2Zn3", "space_group": "P6/mmm", "share_of_atoms": 0.214, "formation_energy_eV_per_atom": -0.407, "structure_is_by_analogy": true}], "energy_above_that_mixture_meV_per_atom": 14}, "structure": {"cell": {"a": 4.915, "b": 3.929, "c": 6.586}, "sites": [["Y", "2e", 0.25, 0, 0.2956], ["Ni", "2b", 0, 0.5, 0], ["Ni", "2e", 0.25, 0, 0.8853], ["Zn", "2f", 0.25, 0.5, 0.663]], "relaxed_in": "r²SCAN", "before_relaxation": {"source": "a calculated one, made by putting other elements into a structure from the Materials Project or the Crystallography Open Database and relaxing it with the learned potential PET-OMat", "space_group": "Pmma", "cell": {"a": 4.968, "b": 3.939, "c": 6.59}, "sites": [["Y", "2e", 0.25, 0, 0.296], ["Ni", "2b", 0, 0.5, 0], ["Ni", "2e", 0.25, 0, 0.884], ["Zn", "2f", 0.25, 0.5, 0.6566]]}}, "notes_on_the_results": {"notes": ["Another structure of this formula, one built by analogy in space group Fm-3m, lies 176 meV per atom above the crystal.", "No lower state came from starting with parallel or opposed spins. The first, coarse run had moments, which died in the relaxation."]}, "run_times": {"relaxation_and_ground_state": ["r²SCAN single point, 8 runs (8 atoms): from 10 s (72 k-points, spin-polarised) to 42 s (240 k-points, spin-polarised, light settings) on 4 vCPUs, summing to 2.8 min.", "r²SCAN single point, 3 runs (16 atoms, 120 k-points, spin-polarised, light settings): 11 to 17 s each on 16 vCPUs (AMD EPYC), summing to 45 s.", "r²SCAN relaxation, 3 runs (8 atoms): from 11 s (672 k-points, 4 steps) to 23 s (320 k-points, spin-polarised, 6 steps) on 16 vCPUs (AMD EPYC), summing to 51 s.", "r²SCAN single point with band energies (8 atoms, 336 k-points, bands at 307 k-points): 10 s on 16 vCPUs (AMD EPYC).", "Together these used 39 vCPU-minutes."]}}